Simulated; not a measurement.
{"formula": "Na2LiAs", "space_group": "P6_3/mmc", "property": "refractive index and optical absorption", "method": {"name": "r²SCAN by independent particles, moved to HSE06's gap, without excitons, local fields, phonons or spin–orbit coupling", "program": "dft", "known_error": "In our tests on 54 crystals with direct gaps over 1.2 eV, it missed the refractive index measured below the gap by 3% on average, while Abbe numbers were about a quarter too high, and absorption near the edge was often only half the measured."}, "notes": ["The onsets share the error of HSE06's gap. In our tests on 150 semiconductors to which it gave 1 to 4 eV, HSE06 missed the measured gap by 0.3 eV on average, and was up to about 1 eV too narrow in ionic ones."], "caution": "Some of these results are doubtful; see the notes after them.", "values": {"refractive_index_at_long_wavelengths": 2.6, "electronic_permittivity": 6.74, "refractive_index_at_589_nm": 3.04, "refractive_index_at_589_nm_by_polarisation": {"across c": 2.89, "along c": 3.31}, "birefringence_at_long_wavelengths": 0.071, "birefringence_at_589_nm": 0.426, "abbe_number": null, "onset_of_direct_absorption_at_1_per_μm_eV": 1.22, "onset_above_band_gap_eV": 0.07, "onset_of_direct_absorption_at_10_per_μm_eV": 2.56, "direct_absorption_at_589_nm_per_μm": 5.5, "efficiency_of_an_ideal_solar_cell_0.5_μm_thick_by_direct_absorption_percent": 29.6}, "structure": {"cell": {"a": 4.668, "c": 9.108}, "sites": [["Na", "4f", "1/3", "2/3", 0.5859], ["Li", "2b", 0, 0, 0.25], ["As", "2c", "1/3", "2/3", 0.25]], "relaxed_in": "r²SCAN", "starting_structure": "a calculated one, made by putting other elements into a structure from the Materials Project or the Crystallography Open Database and relaxing it with the learned potential PET-OMat"}, "ground_state": {"method": "r²SCAN", "program": "dft", "energy_above_hull_meV_per_atom": 0, "magnetic_order": "none"}, "notes_on_the_results": {"notes": ["Every transition is moved up by 0.10 eV, which makes the least direct gap 1.14 eV, as in HSE06. That is also its band gap.", "The transition across r²SCAN's least direct gap, at Γ, is allowed: its Kane energy 2|p|²/m is 3.74 eV, as a mean over polarisations (5.6 across c and 0.00 along c). That is summed over the 2 transitions within about 0.03 eV of the lowest.", "Some polarisation reaches 1 per μm at 1.18 eV, and at 1.78 eV all of them do, a spread of 0.60 eV. By axis, it is first reached at 1.18 eV across c and 1.78 eV along c.", "Up to 8 eV, the mean ε₂, smoothed by 0.1 eV, has peaks of 12 at 3.1 eV and 9.8 at 5.2 eV.", "Light of 589 nm lies above the direct gap, so the index there is the real part of a complex one, which we haven't tested and which can change fast with the wavelength. The mean index rises by 0.5871 from 656 to 486 nm, for an Abbe number of 3.5, which doesn't count, since the crystal absorbs at or near those wavelengths.", "Sunlight (AM1.5G) offers 42.8 mA/cm² above the band gap of 1.14 eV, of which a film 500 nm thick on a mirror, with no reflection at its front, absorbs 37.9. With only the radiative loss of a perfect absorber with that gap, a film's efficiency would be 29.6%.", "Spin–orbit coupling, which is left out, narrows the band gap by 0.07 eV, and may move the onsets by as much.", "The remaining notes are on the crystal's structure and ground state.", "At its size, the gap in r²SCAN is typically 20 to 40% too narrow, by our tests, and can be under half the real one."]}, "run_times": {"this_property": ["HSE06 single point with band energies (8 atoms, 108 k-points, bands at 1 k-point): 14 s on 16 vCPUs (AMD EPYC).", "r²SCAN single point with independent-particle optics (8 atoms, 108 k-points, 69 bands, k·p interpolation between the k-points): 26 s on 4 vCPUs (AMD EPYC).", "r²SCAN single point with independent-particle optics (8 atoms, 108 k-points, 1 k-point for the optics, 13 empty bands): 5 s on 4 vCPUs (AMD EPYC).", "Together these used 5.8 vCPU-minutes."]}}